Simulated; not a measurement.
{"formula": "Nd2NiO4", "space_group": "Cmce", "property": "electric field gradients and quadrupole couplings", "method": {"name": "r²SCAN+U (U = 2.4 eV on Ni)", "program": "our DFT code", "known_error": "In our tests on 74 crystals, none a known magnet or with a U, 83 quadrupole couplings lay typically 10% from the measured ones, but small ones can be far off, and in four salts with nearly degenerate d orbitals Fe's Mössbauer splittings were mostly 1.6 to 3 times too large."}, "notes": ["The gradients are for atoms at rest. Vzz is the tensor's principal value of largest size. A coupling is the size of eQVzz/h, for the isotope's tabulated quadrupole moment Q (Stone, IAEA, INDC(NDS)-0833, 2021). A site's number counts its element's sites in the structure's order.", "The gradient at Ni is less sure than the known error says. In our repeats of gradients over 0.3 × 10²¹ V/m² that passed our other checks, our DFT code's and VASP's sizes differed by over a quarter at 17 of 48 sites of Ni and 12 of 44 of Ir, against 4% of all others.", "The gradients are those of the magnetic state, whose order, uneven filling of the orbitals or slight distortion can give a site a gradient or an asymmetry that the structure's symmetry forbids. Where it makes a site's atoms differ, the largest is given. An NQR line leaves out the hyperfine field of that order, which would split it.", "Any hyperfine field from the 4f moments of Nd is left out.", "The remaining notes are on the crystal's structure and ground state.", "Nd is calculated as trivalent, with its 4f electrons held in the core, so their moment and levels are left out. Its PAW file is pslibrary's, regenerated with an added f projector that was set by agreement with VASP.", "In our tests on oxides of divalent Mn or Ni, the gap in r²SCAN with a U was mostly too narrow, by up to 1.8 eV.", "r²SCAN+U can choose the wrong magnetic order, or give one to a crystal that really has none."], "structure": {"cell": {"a": 5.366, "b": 12.156, "c": 5.627}, "sites": [["Nd", "8f", 0, 0.1364, 0.4831], ["Ni", "4a", 0, 0, 0], ["O", "8e", 0.25, 0.4821, 0.25], ["O", "8f", 0, 0.1786, 0.0654]], "relaxed_in": "r²SCAN+U (U = 2.4 eV on Ni)", "starting_structure": "a measured one from the Crystallography Open Database"}, "values": {"sites": {"Nd": {"Vzz_1e21_V_per_m2": null}, "Ni": {"Vzz_1e21_V_per_m2": 10.1, "asymmetry": 0.03, "isotope": "61Ni", "quadrupole_coupling_size_MHz": 39.5, "highest_NQR_line_MHz": 19.8}, "O1": {"Vzz_1e21_V_per_m2": 3.41, "asymmetry": 0.3, "Vzz_axis": "at 16° to its shortest bond (to Ni)", "isotope": "17O", "quadrupole_coupling_size_MHz": 2.11, "highest_NQR_line_MHz": 0.622}, "O2": {"Vzz_1e21_V_per_m2": 1.19, "asymmetry": 0.66, "Vzz_axis": "along a", "isotope": "17O", "quadrupole_coupling_size_MHz": 0.737, "highest_NQR_line_MHz": 0.206}}}, "ground_state": {"method": "r²SCAN+U", "program": "our DFT code", "energy_above_hull_meV_per_atom": 28, "magnetic_order_without_4f_moments": "antiferromagnetic"}, "notes_on_the_results": {"notes": ["In 10²¹ V/m², Vzz comes out as −15.3 (asymmetry 0.38) at Nd. That isn't given as a value, since the 4f electrons are frozen as a round shell, which leaves out their own gradient.", "By Löwdin's projections, O1's p orbital along the axis of Vzz holds 1.68 electrons, and the two across it 1.71 each on average; O2's p orbital along the axis of Vzz holds 1.67 electrons, and the two across it 1.68 each on average. These counts move charge from anions to cations, so they compare only between sites with like neighbours, and to about 0.03 electron. In our tests an imbalance of under 0.2 electron followed the gradient poorly."]}, "run_times": {"this_property": ["Our DFT code, r²SCAN+U single point with electric field gradients (14 atoms, 200 k-points, spin-polarised): 20 s on 16 vCPUs (AMD EPYC).", "Our DFT code, r²SCAN+U single point (14 atoms, 200 k-points, spin-polarised): 23 s on 16 vCPUs (AMD EPYC).", "Together these used 11 vCPU-minutes."]}}